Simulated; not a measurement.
{"formula": "MgZr6Zn", "space_group": "Pm-3", "property": "electric field gradients and quadrupole couplings", "method": {"name": "r²SCAN", "program": "our DFT code", "known_error": "In our tests on 74 crystals, 83 quadrupole couplings of various elements lay typically 10% from the measured ones, and within 25% four times in five, though small ones can be far off."}, "notes": ["The gradients are for atoms at rest. Vzz is the tensor's principal value of largest size. A coupling is the size of eQVzz/h, for the isotope's tabulated quadrupole moment Q (Stone, IAEA, INDC(NDS)-0833, 2021)."], "values": {"sites": {"Mg": {"Vzz_1e21_V_per_m2": 0.0}, "Zr": {"Vzz_1e21_V_per_m2": 12.7, "asymmetry": 0.01, "Vzz_axis": "along ⟨100⟩ (towards a neighbouring Zr)", "isotope": "91Zr", "quadrupole_coupling_size_MHz": 53.9, "highest_NQR_line_MHz": 16.2}, "Zn": {"Vzz_1e21_V_per_m2": 0.0}}}, "structure": {"cell": {"a": 5.572}, "sites": [["Mg", "1a", 0, 0, 0], ["Zr", "6f", 0.254, 0, 0.5], ["Zn", "1b", 0.5, 0.5, 0.5]], "relaxed_in": "r²SCAN", "starting_structure": "a calculated one from the Alexandria database"}, "ground_state": {"method": "r²SCAN", "program": "our DFT code", "energy_above_hull_meV_per_atom": 90, "magnetic_order": "none"}, "repeats": [{"of": "a calculation of field gradients", "report": ["Electric field gradients at Zr, by VASP in r²SCAN, for the crystal at rest. Vzz is the tensor's principal value of largest size, in 10²¹ V/m², and η its asymmetry. C_Q is the size of eQVzz/h, for ⁹¹Zr, which has spin 5/2 and Q = −176 mb. Every atom is held where it was in our DFT code's calculation of the field gradients.", "Zr: Vzz = +13.0 along ⟨100⟩ (towards a neighbouring Zr) and η = 0.01, so ⁹¹Zr has C_Q = 55.1 MHz and its highest NQR line at 16.5 MHz.", "Among this site's atoms, Vzz lies along 3 different directions.", "Vzz at other sites: Mg 0 by symmetry, Zn 0 by symmetry.", "In our tests in r²SCAN, gradients of over 10²¹ V/m² differed between the two codes by 2.5% in the median, and by 14% or more at one site in ten.", "The number of sites follows from the structure, which the repeat holds, so it isn't checked."]}], "notes_on_the_results": {"notes": ["Among the atoms of Zr, Vzz lies along 3 different directions."]}, "run_times": {"this_property": ["Our DFT code, r²SCAN single point with electric field gradients (8 atoms, 2,662 k-points): 12 s on 16 vCPUs (Intel Xeon).", "Our DFT code, r²SCAN single point with electric field gradients (8 atoms, 1,024 k-points): 17 s on 4 vCPUs (Intel Xeon).", "Together these used 4.3 vCPU-minutes."]}}